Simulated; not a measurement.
{"formula": "ScP2O7", "space_group": "P2_1", "property": "orbital make-up of the electronic states", "method": {"name": "r²SCAN, with Löwdin's projections of the states", "program": "our DFT code", "known_error": "In our tests on 61 crystals, our DFT code and VASP agreed within 0.05 eV on a centre and 1 point on a share nine times in ten, but another choice of orbitals often changes a share by 10 to 60% of itself, and typically moves a centre by 0.1 eV, or by 0.3 for an early metal's d and 0.7 for a metal's p."}, "notes": ["Our DFT code projects the states on free atoms' orbitals, made orthogonal by Löwdin's method, and our own script averages over energy, so counts and shares are approximate.", "A shell's centre is the mean energy of the middle 80% of its filled states, over all its element's atoms, and its marks are the means around their 10% and 90% points. Its count includes its share of the bonds, so a formally empty shell has one too.", "What a shell has below the lowest energy that is counted, as in the 2s bands of N, O and F, is left out, so its count can be short.", "Energies are from the valence-band top, and states are counted down to −12 eV. A shell may have gaps between its marks, so its centre is a mean and needn't be a level. Weight in a distant band can pull a mark far out, and the centre too.", "The shares of the highest filled and the lowest empty state are means over any states that are degenerate with them. Those within 0.3 eV can differ, since a flatter band nearby can outweigh that state.", "The rest of the states lies in shells that aren't named, such as most elements' outer s, or in no orbital, as between the atoms. Most metals' empty p shells aren't projected on, so their neighbours' counts and shares take in part of that weight.", "The d shell of Sc is wide enough to take in part of the neighbours' states, so its weight in the filled states can be too high.", "The remaining notes are on the crystal's structure and ground state.", "By the formula's charges, its anions' p bands have holes, which r²SCAN tends to spread too far. A real crystal would probably trap those, on single anions or between two, and so have a wider gap.", "r²SCAN can choose the wrong magnetic order, or give one to a crystal that really has none."], "caution": "The crystal's structure or ground state is in some doubt; see the notes after the results.", "structure": {"cell": {"a": 5.149, "b": 8.456, "c": 7.112, "beta": 105.42}, "sites": [["Sc", "2a", 0.2062, 0, 0.2306], ["P", "2a", 0.2616, 0.2607, 0.6166], ["P", "2a", 0.3839, 0.6837, 0.0069], ["O", "2a", 0.0312, 0.3274, 0.6885], ["O", "2a", 0.1538, 0.5654, 0.9674], ["O", "2a", 0.1629, 0.1608, 0.4375], ["O", "2a", 0.2809, 0.8502, 0.0133], ["O", "2a", 0.4289, 0.1419, 0.7806], ["O", "2a", 0.4498, 0.1623, 0.1374], ["O", "2a", 0.4488, 0.3937, 0.5932]], "relaxed_in": "r²SCAN", "starting_structure": "a calculated one from the Alexandria database"}, "values": {"filled_shells": {"Sc 3d": {"electrons_per_atom": 1.1, "centre_eV": -3.48, "lower_mark_eV": -6.4, "upper_mark_eV": -1.0}, "P 3p": {"electrons_per_atom": 1.0, "centre_eV": -5.07, "lower_mark_eV": -8.3, "upper_mark_eV": -2.2}, "O 2p": {"electrons_per_atom": 4.9, "centre_eV": -2.76, "lower_mark_eV": -6.2, "upper_mark_eV": -0.7}}, "shares_within_0.3_eV_of_the_valence_band_top_percent": {"O 2p": 97, "Sc 3d": 2, "the rest": 1}, "shares_within_0.3_eV_of_the_conduction_band_bottom_percent": {"O 2p": 98, "Sc 3d": 1, "the rest": 1}, "shares_of_the_highest_filled_state_percent": {"O 2p": 99, "the rest": 1}, "shares_of_the_lowest_empty_state_percent": {"O 2p": 98, "Sc 3d": 1, "the rest": 1}, "other_spins_edge_below_the_valence_band_top_eV": 0.44, "other_spins_edge_above_the_conduction_band_bottom_eV": 5.49, "top_and_bottom_have_opposite_spins": false}, "ground_state": {"method": "r²SCAN", "program": "our DFT code", "energy_above_hull_meV_per_atom": 125, "magnetic_order": "ferromagnetic", "kind_of_order_is_decided_in_this_method": false}, "notes_on_the_results": {"notes": ["The remaining notes are on the crystal's structure and ground state.", "The magnetic order is undecided, since the lowest states are too close to rank with confidence."]}, "run_times": {"this_property": ["Our DFT code, r²SCAN single point with density of states (20 atoms, 120 k-points, 616-point k-mesh for the density of states, spin-polarised): 1.9 min on 16 vCPUs (AMD EPYC)."]}}